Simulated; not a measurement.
{"formula": "CuAlGeS4", "space_group": "I-4", "property": "infrared spectrum", "method": {"name": "r²SCAN, from the harmonic vibrations at Γ and the Born charges", "program": "dft", "known_error": "In our tests of r²SCAN on 200 measured infrared and Raman lines of 41 crystals, half of the frequencies were within 1.6% and nine in ten within 7%, soft ones worst, but no intensity was compared with a measurement."}, "notes": ["By symmetry, the optical modes are 3A, seen in Raman spectra alone; and 5B + 5E, seen in both Raman and infrared spectra.", "Only a few kinds of bond are examined in naming a mode's motion, so it may also stretch others.", "The lines are at their harmonic, transverse frequencies. Stability away from Γ wasn't calculated. Intensities are areas, averaged over directions and for a mole of the formula as it's written. A relative one has the largest as 100, and is null where symmetry forbids the line. Brackets give the direction of the field that is absorbed. Only the main shares of the kinetic energy are given.", "The remaining notes are on the crystal's structure and ground state.", "r²SCAN puts Cu's and Ag's filled d levels too high, so such a compound's gap is typically 0.6 to 1.1 eV too narrow, and can close."], "values": {"infrared_active_lines": 10, "strongest_line_cm-1": 429, "its_intensity_km_per_mol": 843, "total_intensity_km_per_mol": 2260, "highest_polar_longitudinal_frequency_cm-1": 468, "lines": [{"frequency_cm-1": 97, "symmetry": "E (⊥ c)", "relative_intensity": 0, "raman_active": true, "kinetic_energy": "Cu 55%, S 30%"}, {"frequency_cm-1": 120, "symmetry": "B (∥ c)", "relative_intensity": 0, "raman_active": true, "kinetic_energy": "Cu 65%"}, {"frequency_cm-1": 168, "symmetry": "E (⊥ c)", "relative_intensity": 1, "raman_active": true, "kinetic_energy": "S 51%, Al 26%, Ge 20%"}, {"frequency_cm-1": 194, "symmetry": "B (∥ c)", "relative_intensity": 14, "raman_active": true, "kinetic_energy": "S 61%, Ge 35%"}, {"frequency_cm-1": 226, "symmetry": "A", "relative_intensity": null, "raman_active": true, "kinetic_energy": "S 100%"}, {"frequency_cm-1": 229, "symmetry": "E (⊥ c)", "relative_intensity": 9, "raman_active": true, "kinetic_energy": "S 65%, Cu 20%"}, {"frequency_cm-1": 267, "symmetry": "B (∥ c)", "relative_intensity": 4, "raman_active": true, "kinetic_energy": "S 60%, Al 24%"}, {"frequency_cm-1": 316, "symmetry": "A", "relative_intensity": null, "raman_active": true, "kinetic_energy": "S 100%"}, {"frequency_cm-1": 369, "symmetry": "A", "relative_intensity": null, "raman_active": true, "kinetic_energy": "S 100%", "motion": "stretches Ge–S"}, {"frequency_cm-1": 369, "symmetry": "B (∥ c)", "relative_intensity": 31, "raman_active": true, "kinetic_energy": "S 74%, Ge 25%", "motion": "stretches Ge–S"}, {"frequency_cm-1": 384, "symmetry": "E (⊥ c)", "relative_intensity": 60, "raman_active": true, "kinetic_energy": "S 69%, Ge 30%", "motion": "stretches Ge–S"}, {"frequency_cm-1": 429, "symmetry": "E (⊥ c)", "relative_intensity": 100, "raman_active": true, "kinetic_energy": "Al 59%, S 41%", "motion": "stretches Al–S"}, {"frequency_cm-1": 436, "symmetry": "B (∥ c)", "relative_intensity": 49, "raman_active": true, "kinetic_energy": "Al 52%, S 48%", "motion": "stretches Al–S"}]}, "structure": {"cell": {"a": 5.338, "c": 10.031}, "sites": [["Cu", "2a", 0, 0, 0], ["Al", "2b", 0, 0, 0.5], ["Ge", "2c", 0, 0.5, 0.25], ["S", "8g", 0.2452, 0.2498, 0.3719]], "relaxed_in": "r²SCAN", "starting_structure": "a calculated one, made by putting other elements into a structure from the Materials Project or the Crystallography Open Database and relaxing it with the learned potential PET-OMat"}, "ground_state": {"method": "r²SCAN", "program": "dft", "energy_above_hull_meV_per_atom": 0, "magnetic_order": "none"}, "notes_on_the_results": {"notes": ["The Born charges, as means over directions and each element's atoms, are 0.57 for Cu, 2.67 for Al, 2.96 for Ge and −1.55 for S. A line's dipole needn't follow from the mean Born charges, since their principal values run from −2.52 to −0.93 for S."]}, "run_times": {"this_property": ["r²SCAN DFPT Γ-point phonons, permittivity and Born charges with their ground state (7 atoms, 5×5×5 k-mesh, further k-points of its own for the field's response): 20 s on 16 vCPUs (AMD EPYC)."]}}